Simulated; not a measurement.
{"formula": "VNiGa2", "space_group": "P4/mmm", "property": "optical response and colour of a metal", "method": {"name": "r²SCAN", "program": "dft", "known_error": "In our tests on 21 metals, its reflectance near 633 nm missed the measured one by 4 percentage points in the median, but by 19 to 28 in copper, TiN and AuAl₂, and in an earlier test by 38 in VN."}, "notes": ["The spectrum is that of independent particles, without local fields or spin–orbit coupling. The free electrons' damping isn't calculated, but taken as 0.1 eV. The transitions between bands are smeared by 0.1 eV, and their lifetimes, which would smooth peaks and dips, are left out.", "A reflectance is a flat surface's at normal incidence, and the colour is that of its mirror reflection in daylight. They and ε are means over polarisations. The film is free-standing and has that mean ε, and the sunlight is AM1.5G. The sphere is far smaller than the wavelength, and a value for a range is a mean over photon energy.", "These are the figures of the magnetic order that is given, and can change much with that order. The plasma energy and colour can be far off if the moments are false.", "The lowest plasmon is taken as the first energy at which ε₁ rises through zero with an ε₂ under 2, or under 5 if that zero is sharp. The strongest peak of energy loss can lie far higher. Over 8 eV ε₁ often grazes zero, so the plasmon can be many eV wide, and another zero could have counted. Its energy hasn't been tested against measurement.", "The remaining notes are on the crystal's structure and ground state.", "r²SCAN can give a metal moments that are too large, or that the real one lacks, and can choose the wrong order."], "structure": {"cell": {"a": 3.8, "c": 3.595}, "sites": [["V", "1a", 0, 0, 0], ["Ni", "1c", 0.5, 0.5, 0], ["Ga", "2e", 0, 0.5, 0.5]], "relaxed_in": "r²SCAN", "starting_structure": "a calculated one from the Alexandria database"}, "values": {"unscreened_plasma_energy_of_free_electrons_eV": 2.96, "polarisation_of_plasmon_and_onset": "none, as they are those of the mean ε", "lowest_plasmon_eV": 17.2, "interband_onset_eV": null, "reflectance_percent": {"450 nm": 50, "550 nm": 51, "633 nm": 49, "650 nm": 49}, "permittivity_at_633_nm": {"ε1": 8.0, "ε2": 20}, "interband_ε2": {"0.5 eV": 28, "0.75 eV": 30, "1 eV": 39, "1.25 eV": 29, "1.5 eV": 26, "2 eV": 20, "3 eV": 15, "5 eV": 10}, "colour_CIELAB": {"L*": 76, "a*": -1, "b*": 1, "C*": 1}, "sunlight_absorbed_by_an_opaque_piece_percent": 47, "daylight_through_a_10_nm_film_percent": 21, "width_of_hyperbolic_range_eV": 0.0, "absorption_of_a_small_sphere_in_water_um2_per_um3": {"400 to 700 nm": 12, "700 to 1350 nm": 4.7}, "mean_interband_ε2_from_800_to_2500_nm": 31}, "ground_state": {"method": "r²SCAN", "program": "dft", "energy_above_hull_meV_per_atom": 85, "magnetic_order": "antiferromagnetic"}, "notes_on_the_results": {"notes": ["The free electrons' plasma energy is 2.96 eV (3.0 across c and 2.9 along c). The mean ε₁ first rises through zero at 0.44 eV, but with an ε₂ of 37 that is too damped to count as a plasmon. The lowest zero that is sharp, or has little loss, is the plasmon at 17.20 eV.", "Up to 8 eV, the mean ε₂ of the transitions between bands has local peaks of 39 at 1.0 eV and 14 at 6.2 eV. It is already over 1 at 0.3 eV, the lowest energy that is looked at, so no onset is given. A clear window, in which it stays under 1 just above the plasmon, is looked for only where the plasmon lies under 5 eV.", "At 633 nm, depending on the polarisation, it reflects 48% across c and 52% along c, a contrast of 3 points by the unrounded values.", "The absorption of a small sphere of it in water has no strong, clear peak between 0.5 and 5 eV, but rises to 36 μm² per μm³ by 5 eV. The sphere's plasmon needs ε₁ near −3.5 and a small ε₂.", "From 2.73 eV to 4.80 eV, ε₁ is negative for one polarisation and positive for another, and that is the widest of several such stretches. But to count as hyperbolic it has to be larger in size than ε₂ in both, and no such range is 0.05 eV wide. Within that stretch it comes nearest at 3.34 eV, where ε is 3.7 + 13i across c and −5.1 + 17i along c."]}, "run_times": {"this_property": ["r²SCAN single point with independent-particle optics (8 atoms, 1,944 k-points, 112 bands, k·p interpolation between the k-points, spin-polarised): 91 s on 16 vCPUs (Intel Xeon)."]}}